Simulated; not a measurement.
{"formula": "NaFeP2O7", "space_group": "P2_1/c", "property": "magnetic ordering temperature, exchange couplings and magnons", "method": {"name": "r²SCAN+U (U = 2.5 eV on Fe) fit to collinear orders' energies, with a classical Monte Carlo", "program": "The DFT code and UppASD 6.0.2", "known_error": "On oxides and fluorides with a U it was mostly too low, and came within a quarter of the measured ordering temperature for 7 of 9 in our first test but only 1 of 11 in a second, where it gave 0.1 to 2 times the measured one, and it was far too high for a ferromagnetic iodide."}, "notes": ["These values belong to the calculated collinear order, which may well not be the real one, and another order would have others.", "The couplings are from the energies of collinear orders, with the relaxed crystal held. 23 runs were made, in cells of up to 88 atoms. The k-meshes have 12 to 27 points.", "The magnons are from linear spin-wave theory without anisotropy.", "The Curie–Weiss temperature is much rougher than an ordering temperature, and can have the wrong sign where couplings compete.", "A coupling's neighbours are the number of such pairs that an atom of its first site has, on average.", "With the same couplings, quantum spins S would have mean-field and Curie–Weiss temperatures (S + 1)/S times as large as these classical ones.", "With a U the couplings and magnons may still be too strong. Classical spins order too low, which can hide that in the temperature.", "The remaining notes are on the crystal's structure and ground state.", "In our tests on oxides, the gap in r²SCAN with a U missed measured ones by 0.5 eV on average, and was about as often too wide as too narrow.", "r²SCAN+U can choose the wrong magnetic order, or give one to a crystal that really has none."], "values": {"neel_temperature_K": 33, "mean_field_temperature_K": 51, "curie_weiss_temperature_K": -59, "model_keeps_the_order": true, "magnon_bandwidth_meV": 5.6, "fastest_magnon_speed_km_per_s": 3.6, "slowest_magnon_speed_km_per_s": 0.76, "mean_spins_with_what_they_induce_μB": {"Fe": 5.0}, "chief_couplings": [{"pair": "Fe–Fe", "distance_Å": 4.79, "neighbours": 1, "spins": "parallel", "J_meV": -0.35}, {"pair": "Fe–Fe", "distance_Å": 4.89, "neighbours": 1, "spins": "parallel", "J_meV": -0.48}, {"pair": "Fe–Fe", "distance_Å": 5.3, "neighbours": 2, "spins": "opposed", "J_meV": -0.26}, {"pair": "Fe–Fe", "distance_Å": 5.48, "neighbours": 2, "spins": "opposed", "J_meV": -0.98}, {"pair": "Fe–Fe", "distance_Å": 6.13, "neighbours": 2, "spins": "opposed", "J_meV": -2.94}, {"pair": "Fe–Fe", "distance_Å": 6.3, "neighbours": 2, "spins": "opposed", "J_meV": -2.78}, {"pair": "Fe–Fe", "distance_Å": 6.95, "neighbours": 1, "spins": "parallel", "J_meV": -0.01}, {"pair": "Fe–Fe", "distance_Å": 7.35, "neighbours": 2, "spins": "parallel", "J_meV": -0.08}, {"pair": "Fe–Fe", "distance_Å": 7.89, "neighbours": 2, "spins": "parallel", "J_meV": -0.02}, {"pair": "Fe–Fe", "distance_Å": 8.08, "neighbours": 2, "spins": "opposed", "J_meV": -0.13}, {"pair": "Fe–Fe", "distance_Å": 9.17, "neighbours": 1, "spins": "parallel", "J_meV": -0.01}]}, "measured": ["Measured: Néel temperature 29.2 K (monoclinic, zero applied field, Moessbauer spectroscopy)."], "structure": {"cell": {"a": 7.348, "b": 7.889, "c": 9.612, "beta": 111.89}, "sites": [["Na", "4e", 0.2121, 0.0217, 0.2088], ["Fe", "4e", 0.2411, 0.0083, 0.7501], ["P", "4e", 0.173, 0.7124, 0.955], ["P", "4e", 0.4259, 0.2459, 0.0433], ["O", "4e", 0.0334, 0.5848, 0.8523], ["O", "4e", 0.1343, 0.6058, 0.3969], ["O", "4e", 0.1947, 0.7048, 0.118], ["O", "4e", 0.3118, 0.2176, 0.8774], ["O", "4e", 0.3179, 0.1338, 0.6065], ["O", "4e", 0.3763, 0.6541, 0.9402], ["O", "4e", 0.486, 0.0835, 0.1349]], "relaxed_in": "r²SCAN+U (U = 2.5 eV on Fe)", "starting_structure": "a measured one from the Crystallography Open Database"}, "ground_state": {"method": "r²SCAN+U", "program": "dft", "energy_above_hull_meV_per_atom": 0, "magnetic_order": "antiferromagnetic"}, "notes_on_the_results": {"notes": ["They are fitted to E = −Σ J e·e over pairs of unit vectors, so a positive J favours parallel spins. There are 14 couplings, out to 9.2 Å, which take in those of longer bonds. Of the couplings, 3 are too small to tell from none, and taken as none. The fit misses the energies by 0.01 meV per spin, where those energies span 14 meV per spin.", "All of one atom's couplings add up to: Fe +13.1 meV. In such a sum each counts as positive where it favours this order. In the model, parallel spins lie 14 meV per spin above this order, with the structure held.", "In the model this order is stable against every small turn, so no spiral, canting or other order lies lower."]}, "run_times": {"this_property": ["r²SCAN+U single point, 23 runs (spin-polarised): from 18 s (44 atoms, 3×3×3 k-mesh) to 35 s (88 atoms, 12 k-points) on 16 vCPUs (AMD EPYC), summing to 9.8 min.", "UppASD, classical Heisenberg Monte Carlo temperature scan with the model's ground state and spin waves (4 spins and 36 couplings per cell, supercells of some thousands of spins): 20 s on 16 vCPUs (AMD EPYC).", "Together these used 2.7 vCPU-hours."]}}